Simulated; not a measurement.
{"formula": "Ba2Pd6SnSb", "space_group": "C2/m", "property": "orbital make-up of the electronic states", "method": {"name": "r²SCAN, with Löwdin's projections of the states", "program": "our DFT code", "known_error": "In our tests on 61 crystals, our DFT code and VASP agreed within 0.05 eV on a centre and 1 point on a share nine times in ten, but another choice of orbitals often changes a share by 10 to 60% of itself, and typically moves a centre by 0.1 eV, or by 0.3 for an early metal's d and 0.7 for a metal's p."}, "notes": ["Our DFT code projects the states on free atoms' orbitals, made orthogonal by Löwdin's method, and our own script averages over energy, so counts and shares are approximate.", "A shell's centre is the mean energy of the middle 80% of its filled states, over all its element's atoms, and its marks are the means around their 10% and 90% points. Its count includes its share of the bonds, so a formally empty shell has one too.", "Energies are from the Fermi level, and states are counted down to −12 eV, or −17 for Ba 5p, Sn 5s, Sn 5p, Sb 5s and Sb 5p. A shell may have gaps between its marks, so its centre is a mean and needn't be a level. Weight in a distant band can pull a mark far out, and the centre too.", "Densities of states are of both spins, and are converged to about 5%, except beside narrow peaks and in dips. Those at the Fermi level are averaged over about 0.1 eV, so beside a steep edge they take in its tail.", "The rest of the states lies in shells that aren't named, such as most elements' outer s, or in no orbital, as between the atoms. Most metals' empty p shells aren't projected on, so their neighbours' counts and shares take in part of that weight.", "The empty d shell of Ba is projected on for the shares, and not for the counts.", "The d shell of Ba is wide enough to take in part of the neighbours' states, so its weight at the Fermi level can be too high.", "These states are calculated without spin–orbit coupling, which would split Ba 5p, Sb 5p and Sn 5p."], "values": {"filled_shells": {"Ba 5p": {"electrons_per_atom": 6.0, "centre_eV": -13.65, "lower_mark_eV": -13.7, "upper_mark_eV": -13.4}, "Pd 4d": {"electrons_per_atom": 9.5, "centre_eV": -2.75, "lower_mark_eV": -4.2, "upper_mark_eV": -1.5}, "Sn 5s": {"electrons_per_atom": 1.4, "centre_eV": -8.04, "lower_mark_eV": -8.5, "upper_mark_eV": -3.5}, "Sn 5p": {"electrons_per_atom": 2.9, "centre_eV": -2.86, "lower_mark_eV": -5.2, "upper_mark_eV": -0.5}, "Sb 5s": {"electrons_per_atom": 1.6, "centre_eV": -10.1, "lower_mark_eV": -10.4, "upper_mark_eV": -5.3}, "Sb 5p": {"electrons_per_atom": 3.8, "centre_eV": -3.29, "lower_mark_eV": -5.6, "upper_mark_eV": -0.5}}, "states_at_the_fermi_level_per_eV_per_atom": 0.42, "mean_states_per_eV_per_atom_in_ranges_from_the_fermi_level": {"−1.5 to 0 eV": 0.56, "−0.3 to 0 eV": 0.45, "0 to 0.3 eV": 0.39, "0 to 1.5 eV": 0.42}, "shares_at_the_fermi_level_percent": {"Pd 4d": 39, "Sn 5p": 17, "Sb 5p": 15, "Ba 5d": 11, "Sb 5s": 1, "the rest": 17}, "states_at_the_fermi_level_per_eV_per_atom_of_its_element": {"Ba 5d": 0.23, "Pd 4d": 0.27, "Sn 5s": 0.02, "Sn 5p": 0.71, "Sb 5s": 0.043, "Sb 5p": 0.64}}, "structure": {"cell": {"a": 12.924, "b": 5.769, "c": 8.765, "beta": 132.64}, "sites": [["Ba", "4i", 0.2496, 0, 0.7912], ["Pd", "4i", 0.2488, 0, 0.388], ["Pd", "8j", 0.0261, 0.2473, 0.2772], ["Sn", "2a", 0, 0, 0], ["Sb", "2d", 0, 0.5, 0.5]], "relaxed_in": "r²SCAN", "starting_structure": "a calculated one from the Alexandria database"}, "ground_state": {"method": "r²SCAN", "program": "our DFT code", "energy_above_hull_meV_per_atom": 39, "magnetic_order": "none"}, "notes_on_the_results": {"notes": ["Within 1.5 eV of the Fermi level the density of states, per eV and atom and averaged over about 0.1 eV, is highest (1.37) at the lower end of that range. Within 1.5 eV of the Fermi level it is lowest (0.21) at −0.65 eV."]}, "run_times": {"this_property": ["Our DFT code, r²SCAN single point with density of states, 2 runs (10 atoms, 7×7×7 k-mesh, 13×13×13 k-mesh for the density of states): 74 s to 1.9 min each on 16 vCPUs.", "Of these, the runs added for the analysis of the shells (methods run: r²SCAN) used 20 vCPU-minutes.", "Of these, the runs added for the analysis of the Fermi level (methods run: r²SCAN) used 31 vCPU-minutes.", "A calculation may also rest on runs that weren't added for it."]}}